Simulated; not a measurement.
{"formula": "La3AlO6", "space_group": "Cmc2_1", "property": "Raman spectrum", "method": {"name": "harmonic modes at Γ, from force constants, Born charges and Raman tensors by perturbation theory in r²SCAN, with Placzek's formula for a powder's areas at 532 nm and 300 K, off resonance", "program": "The DFT code, with our own scripts for the modes, their symmetries and their areas", "known_error": "In our tests on 40 insulators, half of 110 measured Raman lines were met within 1.4%, and nine in ten within 7%; the line of largest area was the one that is measured strongest in 8 of 10 crystals (whose spectra we took from memory), and no efficiency was set against a measured one."}, "notes": ["Strongest means of largest area. Widths aren't calculated, and a narrow line may stand taller.", "Only a few kinds of bond are examined in naming a mode's motion, so it may also stretch others.", "Stability away from Γ wasn't calculated.", "The remaining notes are on the crystal's structure and ground state.", "The gap in r²SCAN is typically 20 to 30% too narrow, by our tests."], "caution": "Some of these results are doubtful; see the notes after them.", "structure": {"cell": {"a": 9.367, "b": 11.782, "c": 5.637}, "sites": [["La", "4a", 0, 0.1062, 0], ["La", "8b", 0.1929, 0.3924, 0.0357], ["Al", "4a", 0, 0.307, 0.5763], ["O", "4a", 0, 0.2875, 0.2642], ["O", "4a", 0, 0.4487, 0.6876], ["O", "8b", 0.147, 0.2418, 0.726], ["O", "8b", 0.159, 0.0107, 0.2715]], "relaxed_in": "r²SCAN", "starting_structure": "a calculated one from the Materials Project"}, "values": {"lines_allowed_by_symmetry": 57, "strongest_line_cm-1": 360, "strongest_line_percent_of_area": 12, "strongest_line_efficiency_1e-9_per_cm_per_sr": 43, "total_efficiency_1e-9_per_cm_per_sr": 350, "lines": [{"frequency_cm-1": 66, "symmetry": "A2", "area_percent_of_strongest": 4, "kinetic_energy_and_motion": "La 91%"}, {"frequency_cm-1": 94, "symmetry": "B1", "area_percent_of_strongest": 12, "kinetic_energy_and_motion": "La 97%"}, {"frequency_cm-1": 104, "symmetry": "B1", "area_percent_of_strongest": "<1", "kinetic_energy_and_motion": "La 93%"}, {"frequency_cm-1": 106, "symmetry": "B2", "area_percent_of_strongest": 10, "kinetic_energy_and_motion": "La 95%"}, {"frequency_cm-1": 110, "symmetry": "A1", "area_percent_of_strongest": 23, "kinetic_energy_and_motion": "La 92%"}, {"frequency_cm-1": 112, "symmetry": "A2", "area_percent_of_strongest": 3, "kinetic_energy_and_motion": "La 94%"}, {"frequency_cm-1": 125, "symmetry": "A1", "area_percent_of_strongest": 6, "kinetic_energy_and_motion": "La 96%"}, {"frequency_cm-1": 130, "symmetry": "B2", "area_percent_of_strongest": "<1", "kinetic_energy_and_motion": "La 98%"}, {"frequency_cm-1": 131, "symmetry": "A2", "area_percent_of_strongest": "<1", "kinetic_energy_and_motion": "La 82%, O 17%"}, {"frequency_cm-1": 143, "symmetry": "A1", "area_percent_of_strongest": 6, "kinetic_energy_and_motion": "La 87%"}, {"frequency_cm-1": 148, "symmetry": "A2", "area_percent_of_strongest": 12, "kinetic_energy_and_motion": "La 91%"}, {"frequency_cm-1": 158, "symmetry": "B1", "area_percent_of_strongest": 10, "kinetic_energy_and_motion": "O 49%, La 34%, Al 17%; shifts AlO₄ groups"}, {"frequency_cm-1": 161, "symmetry": "A1", "area_percent_of_strongest": 24, "kinetic_energy_and_motion": "O 80%; stretches La–O"}, {"frequency_cm-1": 172, "symmetry": "B2", "area_percent_of_strongest": 6, "kinetic_energy_and_motion": "La 68%, O 23%"}, {"frequency_cm-1": 174, "symmetry": "A2", "area_percent_of_strongest": 15, "kinetic_energy_and_motion": "O 70%, La 22%; stretches La–O"}, {"frequency_cm-1": 187, "symmetry": "B2", "area_percent_of_strongest": 2, "kinetic_energy_and_motion": "La 77%, O 16%"}, {"frequency_cm-1": 189, "symmetry": "B1", "area_percent_of_strongest": 3, "kinetic_energy_and_motion": "O 93%; turns AlO₄ groups"}, {"frequency_cm-1": 200, "symmetry": "B2", "area_percent_of_strongest": 3, "kinetic_energy_and_motion": "La 51%, O 34%, Al 15%"}, {"frequency_cm-1": 203, "symmetry": "A2", "area_percent_of_strongest": 32, "kinetic_energy_and_motion": "O 80%; turns AlO₄ groups"}, {"frequency_cm-1": 205, "symmetry": "A1", "area_percent_of_strongest": 11, "kinetic_energy_and_motion": "O 56%, La 25%, Al 19%; shifts AlO₄ groups"}, {"frequency_cm-1": 225, "symmetry": "A1", "area_percent_of_strongest": 10, "kinetic_energy_and_motion": "La 59%, O 37%"}, {"frequency_cm-1": 226, "symmetry": "B1", "area_percent_of_strongest": 6, "kinetic_energy_and_motion": "La 78%, O 20%"}, {"frequency_cm-1": 244, "symmetry": "A1", "area_percent_of_strongest": 6, "kinetic_energy_and_motion": "O 56%, La 33%"}, {"frequency_cm-1": 248, "symmetry": "A2", "area_percent_of_strongest": 2, "kinetic_energy_and_motion": "O 86%; turns AlO₄ groups"}, {"frequency_cm-1": 252, "symmetry": "B2", "area_percent_of_strongest": 5, "kinetic_energy_and_motion": "O 77%, Al 15%"}, {"frequency_cm-1": 265, "symmetry": "B2", "area_percent_of_strongest": 1, "kinetic_energy_and_motion": "O 78%, La 17%; turns AlO₄ groups"}, {"frequency_cm-1": 270, "symmetry": "B1", "area_percent_of_strongest": 15, "kinetic_energy_and_motion": "O 97%; turns AlO₄ groups"}, {"frequency_cm-1": 276, "symmetry": "A1", "area_percent_of_strongest": 7, "kinetic_energy_and_motion": "O 91%; stretches La–O"}, {"frequency_cm-1": 286, "symmetry": "B1", "area_percent_of_strongest": 15, "kinetic_energy_and_motion": "O 96%; stretches La–O"}, {"frequency_cm-1": 297, "symmetry": "B1", "area_percent_of_strongest": 77, "kinetic_energy_and_motion": "O 97%; stretches La–O"}, {"frequency_cm-1": 303, "symmetry": "A2", "area_percent_of_strongest": "<1", "kinetic_energy_and_motion": "O 99%; stretches La–O"}, {"frequency_cm-1": 308, "symmetry": "A1", "area_percent_of_strongest": 22, "kinetic_energy_and_motion": "O 96%; stretches La–O"}, {"frequency_cm-1": 315, "symmetry": "B2", "area_percent_of_strongest": 25, "kinetic_energy_and_motion": "O 97%; bends AlO₄ groups"}, {"frequency_cm-1": 316, "symmetry": "A2", "area_percent_of_strongest": 3, "kinetic_energy_and_motion": "O 97%; bends AlO₄ groups"}, {"frequency_cm-1": 334, "symmetry": "A1", "area_percent_of_strongest": 23, "kinetic_energy_and_motion": "O 95%; stretches La–O"}, {"frequency_cm-1": 350, "symmetry": "B1", "area_percent_of_strongest": 62, "kinetic_energy_and_motion": "O 94%; stretches La–O"}, {"frequency_cm-1": 357, "symmetry": "A2", "area_percent_of_strongest": 37, "kinetic_energy_and_motion": "O 91%; stretches La–O"}, {"frequency_cm-1": 360, "symmetry": "B2", "area_percent_of_strongest": 100, "kinetic_energy_and_motion": "O 94%; stretches La–O"}, {"frequency_cm-1": 372, "symmetry": "B2", "area_percent_of_strongest": 35, "kinetic_energy_and_motion": "O 80%, Al 18%"}, {"frequency_cm-1": 375, "symmetry": "B1", "area_percent_of_strongest": 18, "kinetic_energy_and_motion": "O 81%, Al 18%; bends AlO₄ groups"}, {"frequency_cm-1": 383, "symmetry": "A1", "area_percent_of_strongest": 2, "kinetic_energy_and_motion": "O 80%, Al 18%; bends AlO₄ groups"}, {"frequency_cm-1": 422, "symmetry": "A2", "area_percent_of_strongest": "<1", "kinetic_energy_and_motion": "O 86%; bends AlO₄ groups"}, {"frequency_cm-1": 445, "symmetry": "A1", "area_percent_of_strongest": 5, "kinetic_energy_and_motion": "O 74%, Al 26%; bends AlO₄ groups"}, {"frequency_cm-1": 446, "symmetry": "B2", "area_percent_of_strongest": 5, "kinetic_energy_and_motion": "O 81%, Al 17%; bends AlO₄ groups"}, {"frequency_cm-1": 499, "symmetry": "B1", "area_percent_of_strongest": "<1", "kinetic_energy_and_motion": "O 82%, Al 16%; bends AlO₄ groups"}, {"frequency_cm-1": 503, "symmetry": "B2", "area_percent_of_strongest": "<1", "kinetic_energy_and_motion": "O 96%; stretches La–O"}, {"frequency_cm-1": 506, "symmetry": "A2", "area_percent_of_strongest": 93, "kinetic_energy_and_motion": "O 98%; stretches La–O"}, {"frequency_cm-1": 519, "symmetry": "A1", "area_percent_of_strongest": 10, "kinetic_energy_and_motion": "O 96%; stretches La–O"}, {"frequency_cm-1": 555, "symmetry": "B2", "area_percent_of_strongest": 1, "kinetic_energy_and_motion": "O 90%; stretches La–O"}, {"frequency_cm-1": 642, "symmetry": "B1", "area_percent_of_strongest": 7, "kinetic_energy_and_motion": "O 63%, Al 37%; stretches Al–O antisymmetrically"}, {"frequency_cm-1": 649, "symmetry": "A1", "area_percent_of_strongest": 14, "kinetic_energy_and_motion": "O 96%; stretches Al–O"}, {"frequency_cm-1": 651, "symmetry": "B2", "area_percent_of_strongest": 6, "kinetic_energy_and_motion": "O 75%, Al 25%; stretches Al–O"}, {"frequency_cm-1": 662, "symmetry": "B2", "area_percent_of_strongest": 5, "kinetic_energy_and_motion": "O 76%, Al 24%; stretches Al–O"}, {"frequency_cm-1": 671, "symmetry": "A1", "area_percent_of_strongest": 2, "kinetic_energy_and_motion": "O 56%, Al 43%; stretches Al–O antisymmetrically"}, {"frequency_cm-1": 676, "symmetry": "A2", "area_percent_of_strongest": 4, "kinetic_energy_and_motion": "O 59%, Al 41%; stretches Al–O antisymmetrically"}, {"frequency_cm-1": 701, "symmetry": "A1", "area_percent_of_strongest": 3, "kinetic_energy_and_motion": "O 53%, Al 47%; stretches Al–O antisymmetrically"}, {"frequency_cm-1": 717, "symmetry": "B2", "area_percent_of_strongest": 1, "kinetic_energy_and_motion": "O 59%, Al 40%; stretches Al–O antisymmetrically"}], "optical_modes_by_where_symmetry_allows_them": {"Raman": "13A2", "Raman and infrared": "16A1 + 12B1 + 16B2"}, "mean_electronic_permittivity": 3.89}, "ground_state": {"method": "r²SCAN", "program": "dft", "energy_above_hull_meV_per_atom": 23, "magnetic_order": "none"}, "notes_on_the_results": {"notes": ["The line at 506 cm⁻¹ is 93% as strong as the strongest, so a small error could make them change places.", "In the vibration at 360 cm⁻¹, with the largest move of an atom taken as 0.1 Å, the first-order changes of length include −0.08 to +0.08 Å for La–O (2.33 to 2.75 Å long, and changing most at 2.37).", "Polar modes are given at their transverse frequencies, with only the Raman area that is scattered within about 15 cm⁻¹ of those. Their longitudinal and oblique waves scatter at other frequencies, up to 758 cm⁻¹, and are left out of the lines, the total and the shares."]}, "run_times": {"this_property": ["r²SCAN DFPT Γ-point phonons, permittivity and Born charges with their ground state (20 atoms, 32 k-points, further k-points of its own for the field's response): 48 s on 16 vCPUs (AMD EPYC).", "r²SCAN DFPT Raman tensors and χ⁽²⁾ with their ground state (20 atoms, 12 k-points, 36-point k-mesh for the density and further k-points of its own for the field's response): 75 s on 16 vCPUs (AMD EPYC).", "Together these used 33 vCPU-minutes."]}}